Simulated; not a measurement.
{"formula": "RbCuSbCl6", "space_group": "P1", "property": "Mössbauer parameters", "of": {"nucleus": "121Sb"}, "method": {"name": "r²SCAN+rVV10", "program": "dft", "known_error": "In our tests its isomer shifts missed 16 measured ones by 0.5 mm/s on average, and its quadrupole couplings missed 83 measured ones of various elements, three of them Sb's, by 10% in the median."}, "notes": ["The parameters are for atoms at rest. Velocities are for the γ ray of 37.13 keV. They are calculated without the U, on the structure and in the magnetic order that r²SCAN+U+rVV10 gave. The coupling is eQVzz, for the ground level's tabulated quadrupole moment Q of −543 mb (Stone, IAEA, INDC(NDS)-0833, 2021).", "The hyperfine field rests on the calculated magnetic order, leaves out its orbital and dipolar parts, and isn't given as a value. At Sb in Pd₂MnSb it was 15% too large (Phys. Rev. C 13, OSTI 7362589).", "The isomer shift is against InSb, from the density at the nucleus by a straight line that is fitted to the measured shifts of 16 sites. In our tests that line put InSb itself at +0.47 mm/s, and not at zero. How well it ranks similar crystals hasn't been tested.", "Spin–orbit coupling is left out, which can move the gradients at and beside Sb. In our tests it moved some heavy elements' by next to nothing, and Bi's in Bi₂Se₃ by over half.", "The gradients are those of the magnetic state, whose order, uneven filling of the orbitals or slight distortion can give a site a gradient or an asymmetry that the structure's symmetry forbids.", "The remaining notes are on the crystal's structure and ground state.", "In our tests on five chlorides and bromides, the gap in r²SCAN with a U was up to 1.5 eV too narrow.", "r²SCAN+U+rVV10 can choose the wrong magnetic order, or give one to a crystal that really has none."], "caution": "The crystal's structure or ground state is in some doubt; see the notes after the results.", "structure": {"cell": {"a": 6.522, "b": 7.211, "c": 5.827, "alpha": 91.08, "beta": 89.63, "gamma": 119.55}, "sites": [["Rb", "1a", 0, 0, 0], ["Cu", "1a", 0.6602, 0.332, 0.6521], ["Sb", "1a", 0.3375, 0.6706, 0.627], ["Cl", "1a", 0.0064, 0.7107, 0.4561], ["Cl", "1a", -0.0027, 0.4226, 0.8824], ["Cl", "1a", 0.4324, 0.9234, 0.9469], ["Cl", "1a", 0.3392, 0.2683, 0.4508], ["Cl", "1a", 0.5663, 0.5213, 0.9143], ["Cl", "1a", 0.713, 0.0813, 0.4543]], "relaxed_in": "r²SCAN+U+rVV10 (U = 3 eV on Cu)", "starting_structure": "a calculated one from the Alexandria database"}, "values": {"sites": {"Sb": {"isomer_shift_mm_per_s": -8.22, "quadrupole_coupling_mm_per_s": 6.44, "Vzz_1e21_V_per_m2": -14.7, "asymmetry": 0.57, "Vzz_axis": "at 34° to its shortest bond (to Cl)", "contact_hyperfine_field_T": null}}}, "ground_state": {"method": "r²SCAN+U+rVV10", "program": "dft", "energy_above_hull_meV_per_atom": 54, "magnetic_order": "antiferromagnetic"}, "notes_on_the_results": {"notes": ["At Sb the calculation gives a contact hyperfine field of size 2.7 T.", "By Löwdin's projections, Sb's valence shell holds 1.90 s and 1.99 p electrons, of which the p orbital along the axis of Vzz holds 0.73 electrons, and the two across it 0.63 each on average. These counts move charge from anions to cations, so they compare only between sites with like neighbours, and to about 0.03 electron. In our tests an imbalance of under 0.2 electron followed the gradient poorly. In a few test crystals an s electron was worth about −19 mm/s of shift, and a p electron +1.", "The remaining notes are on the crystal's structure and ground state.", "The crystal's relaxation moved far from the starting structure.", "The electrons with a U may settle in several states, and this is the lowest that a search found in this cell."]}, "run_times": {"this_property": ["r²SCAN+rVV10 single point, 3 runs (18 atoms, spin-polarised): from 72 s (24 k-points) to 2.9 min (96 k-points) on 16 vCPUs (Intel Xeon), summing to 6.7 min.", "r²SCAN+rVV10 single point with electric field gradients (18 atoms, 96 k-points, spin-polarised): 93 s on 16 vCPUs (Intel Xeon).", "Together these used 2.2 vCPU-hours."]}}